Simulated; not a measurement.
{"formula": "C2H8Cl6CuNZr", "space_group": "P2_1/c", "property": "Bader charges", "method": {"name": "r²SCAN+rVV10, with Bader's analysis of the density", "program": "our DFT code", "known_error": "In our tests on over 100 crystals, our DFT code's and VASP's mean charges of an element differed by 0.01 e in the median, and by about 0.3 e at most, in perchlorates, where our DFT code's match a calculation with all the electrons."}, "notes": ["Sites are numbered by element in the order of the structure's list, and are given only where an element's atoms differ by 0.05 e or more.", "A Bader charge is not an oxidation state: in a salt it's usually smaller, and in an alloy it also counts how the atoms share the space.", "Our own script averages the atoms' charges, and gives any maximum of the density on a bond between two like atoms of a non-metal or metalloid to those atoms.", "The remaining notes are on the crystal's structure and ground state.", "r²SCAN binds monovalent Cu in halides too weakly against divalent Cu and the metal, by 0.3 to 0.5 eV for each Cu atom in our tests against measurement. So it makes the real CuCl, CuBr and CuI unstable, and halides with less Cu too stable.", "r²SCAN+rVV10 puts Cu's and Ag's filled d levels too high, so such a compound's gap is typically 0.6 to 1.1 eV too narrow, and can close."], "structure": {"cell": {"a": 10.099, "b": 9.415, "c": 12.44, "beta": 109.29}, "sites": [["N", "4e", 0.1695, 0.1893, 0.3027], ["H", "4e", 0.0954, 0.2317, 0.7793], ["H", "4e", 0.115, 0.0957, 0.2973], ["H", "4e", 0.1742, 0.1675, 0.136], ["H", "4e", 0.1959, 0.2021, 0.477], ["H", "4e", 0.3006, 0.2114, 0.7246], ["H", "4e", 0.3382, 0.1236, 0.4437], ["H", "4e", 0.3251, 0.1012, 0.2448], ["H", "4e", 0.313, 0.1887, 0.9313], ["Cu", "4e", 0.2411, 0.6975, 0.232], ["Zr", "4e", 0.2532, 0.7427, 0.5009], ["C", "4e", 0.2484, 0.1866, 0.2207], ["C", "4e", 0.2612, 0.2087, 0.423], ["Cl", "4e", 0.0547, 0.5992, 0.8969], ["Cl", "4e", 0.094, 0.6516, 0.6056], ["Cl", "4e", 0.1495, 0.5615, 0.3441], ["Cl", "4e", 0.3576, 0.5674, 0.1416], ["Cl", "4e", 0.3915, 0.6649, 0.8826], ["Cl", "4e", 0.4294, 0.5737, 0.5988]], "relaxed_in": "r²SCAN+rVV10", "starting_structure": "a measured one from the Crystallography Open Database"}, "values": {"mean_charges_e": {"N": -1.09, "H": 0.18, "Cu": 0.67, "Zr": 2.4, "C": 0.25, "Cl": -0.65}, "charges_of_unlike_sites_e": {"H1": 0.46, "H2": 0.47, "H3": 0.07, "H4": 0.07, "H5": 0.08, "H6": 0.09, "H7": 0.1, "H8": 0.1, "Cl1": -0.69, "Cl2": -0.65, "Cl3": -0.67, "Cl4": -0.62, "Cl5": -0.66, "Cl6": -0.63}, "mean_basin_volumes_Å3": {"N": 10.4, "H": 5.5, "Cu": 13.5, "Zr": 11.7, "C": 9.8, "Cl": 29.9}}, "ground_state": {"method": "r²SCAN+rVV10", "program": "our DFT code", "energy_above_hull_meV_per_atom": 39, "magnetic_order": "none"}, "run_times": {"this_property": ["Our DFT code, r²SCAN+rVV10 single point with Bader charges (76 atoms, 36 k-points): 55 s on 16 vCPUs (AMD EPYC)."]}}